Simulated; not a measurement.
{"formula": "BaPd2As2", "space_group": "I4/mmm", "property": "sound speeds, the Debye temperature, and rough estimates of the thermal conductivity", "method": {"name": "Christoffel's equation for sound, starting from the crystal as relaxed in r²SCAN+D3", "program": "dft", "run_in": "r²SCAN+D3", "by_quantity": ["Debye temperature, longitudinal speed of sound, transverse speed of sound: r²SCAN+D3, from the elastic constants"], "in_general": "The elastic constants, from strained cells in the ground state's own method, give the speeds and the Debye temperature. Cahill's model gives the conductivity of a glass, and Slack's formula a rough one for the crystal, with no scattering calculated and the anharmonicity guessed from Poisson's ratio. In our test on 51 measured crystals, with r²SCAN's elastic constants, Slack's was typically off by a factor of 2.6, either way. The ground state's own program gives the stresses. Our own scripts fit the elastic constants to them, and apply the published formulas."}, "caution": "Some of these results are doubtful; see the notes after them.", "structure": {"cell": {"a": 4.481, "c": 10.362}, "sites": [["Ba", "2a", 0, 0, 0], ["Pd", "4d", 0, 0.5, 0.25], ["As", "4e", 0, 0, 0.3714]], "relaxed_in": "r²SCAN+D3", "starting_structure": "a calculated one from the Materials Project"}, "values": {"longitudinal_sound_speed_of_a_polycrystal_in_km/s": 4.1, "shear_sound_speed_of_a_polycrystal_in_km/s": 2.2, "Debye_mean_of_the_sound_speeds_in_km/s": 2.44, "highest_sound_speed_in_any_direction_in_km/s": 4.36, "lowest_sound_speed_in_any_direction_in_km/s": 1.85, "acoustic_impedance_of_a_polycrystal_in_MRayl": 32.7, "Debye_temperature_from_the_elastic_constants_in_K": 264, "least_lattice_thermal_conductivity_at_300_K_by_Cahill's_model_in_W/(m_K)": 0.59, "lattice_thermal_conductivity_at_300_K_by_Slack's_formula_in_W/(m_K)": null}, "notes_on_the_results": {"notes": ["Sound, from the elastic constants by the DFT code's r²SCAN+D3: in a polycrystal 4.10 km/s lengthwise and 2.20 in shear, from a bulk modulus of 82.8 GPa, a shear modulus of 38.6 GPa and a density of 7.98 g/cm³. Its acoustic impedance is 32.7 MRayl.", "The three waves' speeds in km/s are 4.36, 2.38 and 1.97 along a; 3.62, 2.38 and 2.38 along c. Over all directions they range from 1.85 to 4.36.", "Debye temperature: 264 K, from a mean speed of 2.44 km/s, which is over the single crystal's directions and weights the slowest waves most.", "Cahill's model gives 0.59 W/(m K) at 300 K for the conductivity that its lattice would have as a glass, which is roughly the least that it could have.", "In r²SCAN+D3 it is a metal, whose electrons carry and scatter heat, so Slack's estimate is left out.", "A strain moves atoms by up to 0.13 Å, so a constant may depend on the strain's size."]}, "run_times": {"this_calculation": ["r²SCAN+D3 relaxation in a fixed cell for the elastic constants, 11 runs (5 atoms, 15×15×15 k-mesh): from 17 s (3 steps) to 7.9 min (11 steps) on 16 vCPUs, summing to 24 min.", "r²SCAN+D3 single point for the elastic constants (5 atoms, 15×15×15 k-mesh): 35 s on 4 vCPUs (Intel Xeon).", "Together these used 6.3 vCPU-hours."]}}